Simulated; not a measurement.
{"formula": "BaRhO2", "space_group": "Cmcm", "property": "orbital make-up of the electronic states", "method": {"name": "r²SCAN, with Löwdin's projections of the states", "program": "our DFT code", "known_error": "In our tests on 61 crystals, our DFT code and VASP agreed within 0.05 eV on a centre and 1 point on a share nine times in ten, but another choice of orbitals often changes a share by 10 to 60% of itself, and typically moves a centre by 0.1 eV, or by 0.3 for an early metal's d and 0.7 for a metal's p."}, "notes": ["Our DFT code projects the states on free atoms' orbitals, made orthogonal by Löwdin's method, and our own script averages over energy, so counts and shares are approximate.", "A shell's centre is the mean energy of the middle 80% of its filled states, over all its element's atoms, and its marks are the means around their 10% and 90% points. Its count includes its share of the bonds, so a formally empty shell has one too.", "What a shell has below the lowest energy that is counted, as in the 2s bands of N, O and F, is left out, so its count can be short.", "Energies are from the Fermi level, and states are counted down to −12 eV, or −17 for Ba 5p. A shell may have gaps between its marks, so its centre is a mean and needn't be a level. Weight in a distant band can pull a mark far out, and the centre too.", "Densities of states are of both spins, and are converged to about 5%, except beside narrow peaks and in dips. Those at the Fermi level are averaged over about 0.1 eV, so beside a steep edge they take in its tail.", "The rest of the states lies in shells that aren't named, such as most elements' outer s, or in no orbital, as between the atoms. Most metals' empty p shells aren't projected on, so their neighbours' counts and shares take in part of that weight.", "The empty d shell of Ba is projected on for the shares, and not for the counts.", "The d shell of Ba is wide enough to take in part of the neighbours' states, so its weight at the Fermi level can be too high.", "These states are calculated without spin–orbit coupling, which would split Ba 5p.", "The remaining notes are on the crystal's structure and ground state.", "Without a U, r²SCAN can turn an insulating oxide or halide with moments into a metal.", "r²SCAN can give a metal moments that are too large, or that the real one lacks, and can choose the wrong order."], "caution": "The crystal's structure or ground state is in some doubt; see the notes after the results.", "structure": {"cell": {"a": 5.765, "b": 9.348, "c": 5.019}, "sites": [["Ba", "4c", 0, 0.3472, 0.25], ["Rh", "4a", 0, 0, 0], ["O", "8g", 0.2304, 0.0921, 0.25]], "relaxed_in": "r²SCAN", "starting_structure": "a calculated one from the Alexandria database"}, "values": {"filled_shells": {"Ba 5p": {"electrons_per_atom": 5.9, "centre_eV": -12.59, "lower_mark_eV": -12.9, "upper_mark_eV": -11.6}, "Rh 4d": {"electrons_per_atom": 7.6, "centre_eV": -2.6, "lower_mark_eV": -5.8, "upper_mark_eV": -0.6}, "O 2p": {"electrons_per_atom": 5.0, "centre_eV": -4.04, "lower_mark_eV": -5.9, "upper_mark_eV": -1.5}}, "states_at_the_fermi_level_per_eV_per_atom": 0.22, "mean_states_per_eV_per_atom_in_ranges_from_the_fermi_level": {"−1.5 to 0 eV": 0.79, "−0.3 to 0 eV": 0.33, "0 to 0.3 eV": 0.31, "0 to 1.5 eV": 0.13}, "shares_at_the_fermi_level_percent": {"Rh 4d": 63, "O 2p": 31, "Ba 5d": 3, "the rest": 3}, "states_at_the_fermi_level_per_eV_per_atom_of_its_element": {"Ba 5d": 0.027, "Rh 4d": 0.55, "O 2p": 0.14}}, "ground_state": {"method": "r²SCAN", "program": "our DFT code", "energy_above_hull_meV_per_atom": 7, "magnetic_order": "antiferromagnetic", "kind_of_order_is_decided_in_this_method": false}, "notes_on_the_results": {"notes": ["Within 1.5 eV of the Fermi level the density of states, per eV and atom and averaged over about 0.1 eV, is highest (1.70) at −1.00 eV. It stays above half of that from −1.28 to −0.83 eV. Within 1.5 eV of the Fermi level it is lowest (0.072) at +0.65 eV.", "The remaining notes are on the crystal's structure and ground state.", "The magnetic order is undecided, since the lowest states are too close to rank with confidence."]}, "run_times": {"this_property": ["Our DFT code, r²SCAN single point with density of states, 4 runs (32 atoms, 546-point k-mesh for the density of states, spin-polarised): from 9.4 min (112 k-points) to 13 min (330 k-points) on 16 vCPUs (AMD EPYC), summing to 43 min.", "Of these, the runs added for the analysis of the shells (methods run: r²SCAN) used 5.5 vCPU-hours.", "Of these, the runs added for the analysis of the Fermi level (methods run: r²SCAN) used 5.9 vCPU-hours.", "A calculation may also rest on runs that weren't added for it."]}}